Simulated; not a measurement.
{"material": "Fm-3m CoSi₂(110) on Pm-3m Sr₃SnO(110)", "family": "joints between two conductors", "design": {"substrate": "Sr3SnO", "film": "CoSi2", "fit": 1}, "method": "One abrupt interface between two stoichiometric slabs in vacuum, at 0 K, with the film strained to the substrate. Indices are on the axes of each space group's standard setting. Each crystal was relaxed beforehand in r²SCAN+rVV10 in VASP. The learned potential PET-MAD ranked its faces and endings, and with D3 chose the arrangement, and but for magnetic metals and some other magnets set the film's thinning and inner displacements and each slab's far face, which DFT holds as they are. r²SCAN+rVV10 in our DFT code (PAW, 480 eV, dipole correction) relaxed up to 6 Å on each side of the interface, and the same atoms of each slab alone, for up to three pairs of endings. The values are those of the pair with the highest work of separation less the cost of its two cuts, which is the potential's less what the bare slabs gain in DFT.", "check_against_measurements": {"summary": "The works were compared with published values for 30 pairs. The 6 pairs of solid elements, whose values rest on estimated surface energies, were 0.27 J/m² off (root mean square), but the 24 of a metal on a carbide, nitride or boride, mostly measured as liquid drops and then raised by 28% (the median by which the solid metals' calculated surface energies exceed their liquids' measured surface tensions), were 1.3 J/m² too high on average, and their differences hardly beat predicting none (1.15 against 1.26 J/m²). The work functions of 41 faces, nearly all of elements, were 0.31 eV off, and 0.11 eV too low on average. Works between other compounds, and the distance, are unchecked. About a fifth of the library was added after this comparison: most of its magnets, ordered alloys and semimetals, every crystal of over 24 atoms, and those with Pr, Nd or a noble gas.", "properties": {"work of separation": {"bar": "missed, with an error in a change of 1.18 J/m², against a bar of 0.45 and 1.44 for predicting no change", "least_change_taken_as_resolved": "1.45 J/m²"}, "contact potential": {"bar": "missed, with an error in a change of 0.41 eV, against a bar of 0.30 and 0.82 for predicting no change", "least_change_taken_as_resolved": "0.45 eV"}}}, "warnings": ["Nothing tests how far the two crystals would react in time, or whether this interface could be grown. Other faces, endings or oxygen contents can give very different values."], "caution": "Some of these results are doubtful; see the notes after them.", "substrate": {"formula": "Sr3SnO", "space_group": "Pm-3m", "lattice_lengths_A": [5.131, 5.131, 5.131], "face": "(110)", "cells_in_the_ending": 1, "outer_planes_before_relaxing": "Sr, SrSnO at 1.8 Å (the cut goes through a plane of Sr₂, and leaves it partly filled, with Sr)", "on_the_relaxed_bare_face": "each element's outermost atom lies at a depth of 0.0 Å for Sr, 1.4 Å for O and 1.5 Å for Sn", "bare_work_function_eV": 1.87}, "film": {"formula": "CoSi2", "space_group": "Fm-3m", "lattice_lengths_A": [5.308, 5.308, 5.308], "face": "(110)", "cells_in_the_ending": 1, "outer_planes_before_relaxing": "CoSi₂, CoSi₂ at 1.9 Å", "on_the_relaxed_bare_face": "each element's outermost atom lies at a depth of 0.0 Å for Co and 0.1 Å for Si", "note": "The lattice lengths are the unstrained crystal's, and the bare levels the strained film's.", "bare_work_function_eV": 5.1}, "fit": "2 cells of CoSi₂(110) on 1 of Sr₃SnO(110), with [001] along [001], in 37.2 Å² and 62 atoms; the film is strained by −3.3% and −3.3% in the plane and +2.5% along its normal", "values": {"work_of_separation_J_per_m2": 1.39, "shortest_distance_across_A": 3.1, "contact_potential_eV": 3.23}, "standard_errors": {"contact_potential_eV": 0.12}, "definitions": {"work_of_separation_J_per_m2": "The energy to part the interface into two relaxed slabs, with the film still strained.", "shortest_distance_across_A": "The shortest distance between an atom of the substrate and one of the film.", "contact_potential_eV": "The film's work function less the substrate's, on the bare faces that join.", "standard_errors": "Rough allowances for tied endings, a field in a slab, charge in r²SCAN's bands or a semimetal's gap on the k-mesh. They aren't statistical, and leave out the method's own error."}, "search": ["the learned potential PET-MAD, with D3's dispersion, relaxed 32 placings, and has a work of separation of 1.46 J/m² for this one", "Sr₃SnO ends, before relaxing and in one cell of its face, in Sr, SrSnO at 1.8 Å (the cut goes through a plane of Sr₂, and leaves it partly filled, with Sr)", "CoSi₂ ends, before relaxing and in one cell of its face, in CoSi₂, CoSi₂ at 1.9 Å"], "other_endings": [], "bonding": "shortest distance across 3.10 Å (Si–Sr, the film's atom first); contacts within 1.17 times their covalent radii and 0.7 Å of both atoms' shortest: Si–Sr 16.1 per nm² at 3.10–3.52 Å, Co–Sr 8.1 per nm² at 3.17–3.30 Å", "structure": {"cell_A": [[5.131, 0.0, 0.0], [0.0, 7.256, 0.0], [0.0, 0.0, 40.96]], "symbols": "Sr Sr Sn O Sr Sr Sr Sn O Sr Sr Sr Sn O Sr Sr Sr Sn O Sr Co Si Si Co Si Si Co Si Si Co Si Si Co Si Si Co Si Si Co Si Si Co Si Si Co Si Si Co Si Si Co Si Si Co Si Si Co Si Si Co Si Si", "substrate_atoms": 20, "positions_from_the_learned_potential_A": [[2.56, 2.23, 6.78], [5.13, 7.12, 8.12], [5.13, 3.52, 8.32], [2.56, 0.23, 8.2], [2.57, 5.33, 9.8], [2.56, 1.68, 10.2], [5.13, 3.67, 11.85], [5.13, 7.2, 11.84], [2.56, 3.62, 11.85], [2.57, 1.81, 13.65], [2.57, 5.44, 13.65], [5.13, 0.04, 15.5], [5.13, 3.58, 15.42], [2.56, 7.24, 15.42], [2.56, 5.26, 17.14], [2.56, 1.83, 17.53], [5.12, 3.4, 19.7], [5.12, 7.16, 18.91], [2.56, 3.79, 19.03], [2.55, 5.97, 20.42], [5.1, 6.32, 34.18], [1.32, 0.87, 34.13], [3.76, 0.87, 34.13], [2.54, 0.87, 32.17], [3.87, 6.32, 32.28], [1.22, 6.32, 32.28], [5.11, 6.31, 30.36], [1.29, 0.87, 30.3], [3.8, 0.87, 30.3], [2.55, 0.87, 28.41], [3.86, 6.31, 28.41], [1.23, 6.31, 28.41], [5.11, 6.32, 26.43], [1.3, 0.87, 26.51], [3.8, 0.87, 26.51], [2.54, 0.85, 24.63], [3.89, 6.33, 24.47], [1.2, 6.33, 24.47], [5.11, 6.31, 22.45], [1.32, 0.9, 22.64], [3.77, 0.9, 22.64], [5.1, 2.69, 34.18], [1.32, 4.5, 34.13], [3.76, 4.5, 34.13], [2.54, 4.5, 32.17], [3.87, 2.69, 32.28], [1.22, 2.69, 32.28], [5.11, 2.68, 30.36], [1.29, 4.5, 30.3], [3.8, 4.5, 30.3], [2.55, 4.5, 28.41], [3.86, 2.69, 28.41], [1.23, 2.69, 28.41], [5.11, 2.68, 26.52], [1.29, 4.5, 26.53], [3.8, 4.5, 26.53], [2.54, 4.54, 24.66], [3.85, 2.68, 24.62], [1.24, 2.68, 24.61], [5.11, 2.68, 22.77], [1.29, 4.46, 22.76], [3.8, 4.46, 22.76]], "relaxed_positions_A": [[2.56, 2.23, 6.78], [5.13, 7.12, 8.12], [5.13, 3.52, 8.32], [2.56, 0.23, 8.2], [2.57, 5.33, 9.8], [2.56, 1.68, 10.2], [5.13, 3.67, 11.85], [5.13, 7.2, 11.84], [2.56, 3.62, 11.85], [2.57, 1.81, 13.65], [2.57, 5.44, 13.65], [5.13, 0.05, 15.46], [5.13, 3.6, 15.41], [2.56, 7.26, 15.4], [2.56, 5.29, 17.13], [2.56, 1.86, 17.5], [5.12, 3.41, 19.68], [5.12, 7.18, 18.87], [2.56, 3.81, 18.99], [2.55, 5.97, 20.38], [5.11, 6.29, 34.22], [1.32, 0.85, 34.18], [3.76, 0.85, 34.18], [2.54, 0.85, 32.22], [3.87, 6.29, 32.33], [1.22, 6.29, 32.33], [5.11, 6.28, 30.4], [1.29, 0.84, 30.34], [3.8, 0.84, 30.35], [2.55, 0.84, 28.46], [3.87, 6.29, 28.46], [1.23, 6.29, 28.46], [5.11, 6.29, 26.48], [1.3, 0.84, 26.54], [3.79, 0.84, 26.54], [2.55, 0.82, 24.63], [3.89, 6.29, 24.51], [1.2, 6.29, 24.51], [5.12, 6.27, 22.44], [1.34, 0.85, 22.67], [3.76, 0.85, 22.67], [5.11, 2.66, 34.22], [1.32, 4.48, 34.18], [3.76, 4.47, 34.18], [2.54, 4.47, 32.22], [3.87, 2.66, 32.33], [1.22, 2.66, 32.33], [5.11, 2.66, 30.4], [1.29, 4.47, 30.34], [3.8, 4.47, 30.35], [2.55, 4.47, 28.46], [3.87, 2.66, 28.46], [1.23, 2.66, 28.46], [5.11, 2.66, 26.55], [1.3, 4.48, 26.56], [3.8, 4.48, 26.56], [2.55, 4.49, 24.67], [3.86, 2.64, 24.65], [1.24, 2.64, 24.65], [5.11, 2.63, 22.76], [1.32, 4.42, 22.77], [3.78, 4.42, 22.77]], "largest_force_eV_per_A": 0.026}, "notes_on_the_results": {"warnings": ["Sr₃SnO has few states at its Fermi level, which its faces, strain or doping can therefore move, and it's calculated without spin–orbit coupling. On this k-mesh its slab shows a gap of 0.24 eV, within which that level is unsure, and the standard errors allow half of it."]}, "run_times": ["structure search with the learned potential PET-MAD and D3 (62 atoms): 192 s on 16 vCPUs (AMD EPYC).", "r²SCAN+rVV10 relaxation of a slab in our DFT code, 2 runs (42 to 62 atoms): 89 to 93 s each on 16 vCPUs (AMD EPYC, Intel Xeon).", "r²SCAN+rVV10 single point of a slab in our DFT code, 2 runs (42 to 62 atoms): 79 to 293 s each on 16 vCPUs (AMD EPYC).", "r²SCAN+rVV10 relaxation of a slab in our DFT code (20 atoms): 72 s on 16 vCPUs (Intel Xeon).", "r²SCAN+rVV10 single point of a slab in our DFT code (20 atoms): 125 s on 16 vCPUs (AMD EPYC)."]}